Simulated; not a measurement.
{"formula": "Li3HoEr2Te6", "space_group": "C2/m", "property": "band gap", "method": {"name": "HSE06, without phonons or spin–orbit coupling, but for the values that name the coupling", "program": "our DFT code", "known_error": "In our tests on six semiconductors with 4f electrons in the core, HSE06's gap was narrower than the measured one, mostly an edge of absorption, by 0.35 eV on average and by up to 0.6."}, "notes": ["HSE06's band edges were sought on its k-mesh, at points where the ground state's bands lie at or near their edges, and where its own levels pointed to a narrower gap. So a place that symmetry doesn't fix is usually taken from those bands, and is only rough.", "Real 4f levels can lie within the gap, and absorb light below it.", "Coordinates of k are in the reciprocal axes of the conventional cell.", "The remaining notes are on the crystal's structure and ground state.", "Ho and Er are calculated as trivalent, with their 4f electrons held in the core, so those moments and levels are left out. Their PAW files are pslibrary's, regenerated with an added f projector that was set by agreement with VASP.", "The ground state's values with spin–orbit coupling are our DFT code's without it, plus the changes that VASP finds in r²SCAN, since our DFT code can't add it with our PAW files that hold 4f electrons in the core."], "caution": "The crystal's structure or ground state is in some doubt; see the notes after the results.", "structure": {"cell": {"a": 7.427, "b": 12.864, "c": 7.424, "beta": 109.44}, "sites": [["Li", "2a", 0, 0, 0], ["Li", "4g", 0, 0.3333, 0], ["Ho", "2d", 0, 0.5, 0.5], ["Er", "4h", 0, 0.1667, 0.5], ["Te", "4i", 0.2499, 0, 0.7532], ["Te", "8j", 0.2486, 0.1671, 0.2469]], "relaxed_in": "r²SCAN+rVV10", "starting_structure": "a calculated one from the Alexandria database"}, "values": {"band_gap_eV": 1.58, "gap_type": "indirect", "valence_top_at": "Γ", "conduction_bottom_at": "zone-boundary point k = (0.5, 0.5, −0.5)", "least_direct_gap_eV": 2.27, "least_direct_gap_at": "near k = (0, 0.74, 0)", "band_gap_with_spin_orbit_eV": 1.27, "least_direct_gap_with_spin_orbit_eV": 2.15}, "ground_state": {"method": "r²SCAN+rVV10", "program": "our DFT code", "energy_above_hull_meV_per_atom": 0, "band_gap_eV": 1.27, "band_gap_with_spin_orbit_eV": 0.97, "magnetic_order_without_4f_moments": "none"}, "notes_on_the_results": {"notes": ["The gap with spin–orbit coupling is HSE06's, less the 0.31 eV that the coupling takes from the gap in VASP's r²SCAN on this structure. That is only an estimate, and may be too wide, since VASP's band edges weren't searched for. The least direct gap with it is estimated in the same way. The coupling can't be added in our DFT code, since our PAW files with 4f electrons in the core are only scalar-relativistic.", "The remaining notes are on the crystal's structure and ground state.", "The ground state's band edges weren't searched for again with spin–orbit coupling, so its gap with that may be too wide."]}, "run_times": {"this_property": ["Our DFT code, HSE06 single point with band energies (12 atoms, 60 k-points, bands at 3 k-points): 4.6 min on 16 vCPUs (Intel Xeon)."]}}